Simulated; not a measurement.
{"formula": "Hf2ZrGeO8", "space_group": "I-42m", "property": "lattice thermal conductivity", "of": {"temperature_K": 300}, "method": {"name": "the phonons' Boltzmann equation by relaxation times, with three-phonon and isotope scattering, and wave-like tunnelling between branches, on forces from r²SCAN", "program": "The DFT code and phono3py 4.13, with our own scripts for the force constants", "known_error": "In our tests near 300 K, some in PBEsol, crystals that were too anharmonic for this method or had imaginary modes came out at 0.3 to 4 times the measured value."}, "notes": ["Hf and Zr are ordered here on sites with like surroundings, over which a real sample may mix them at random. The conductivity is the ordered model's. Scattering by disorder is left out, so the disordered alloy's may be several times lower, above all where it mixes unlike masses.", "An element's sites are numbered in the order in which the structure lists them.", "Wavevectors q are in the reciprocal axes of the conventional cell.", "The values leave out spin–orbit coupling.", "The remaining notes are on the crystal's structure and ground state.", "The gap in r²SCAN is typically 20 to 30% too narrow, by our tests."], "caution": "Some of these results are doubtful; see the notes after them.", "values": {"conductivity_W_per_m_K": null}, "structure": {"cell": {"a": 4.993, "c": 10.47}, "sites": [["Hf", "4d", 0, 0.5, 0.25], ["Zr", "2a", 0, 0, 0], ["Ge", "2b", 0, 0, 0.5], ["O", "8i", 0.1974, 0.1974, 0.1604], ["O", "8i", 0.2137, 0.2137, 0.4108]], "relaxed_in": "r²SCAN", "starting_structure": "a calculated one, made by putting other elements into a structure from the Materials Project or the Crystallography Open Database and relaxing it with the learned potential PET-OMat"}, "ground_state": {"method": "r²SCAN", "program": "dft", "energy_above_hull_meV_per_atom": 11, "magnetic_order": "none"}, "notes_on_the_results": {"notes": ["The conductivity isn't settled, since the fitted force constants give imaginary phonons, among them one of 12i cm⁻¹ at q = (0, 0, 1/2) (in the Brillouin zone of I-42m), moving the atoms mostly perpendicular to c, with 56% of its kinetic energy on Hf, 21% on O (12% on O2), 13% on Zr and 10% on Ge, so the crystal may be unstable at 0 K in this method, though the error from the fit or the k-points can be as large in a soft mode.", "With the imaginary modes simply left out, phono3py gives 3.3 W/(m K) at 300 K, as a mean over directions, with principal values from 2.6 to 3.7. That is by relaxation times and tunnelling, and without four-phonon scattering. It may be far off, and counts as no value. In our test in DFT, five real crystals with modes of up to 110i cm⁻¹ came out at 0.3 to 1.9 times their measured conductivities.", "A separate calculation of its harmonic spectrum, by frozen waves, found no imaginary mode at its own wavevectors."]}, "run_times": {"this_property": ["Drawing of randomly displaced supercells: 2 s on 4 vCPUs (Intel Xeon).", "r²SCAN single point, 37 runs: from 7 s to 17 s (both of those: 60 atoms, 2×2×2 k-mesh) on 16 vCPUs, summing to 7.5 min.", "r²SCAN single point, 85 runs: from 9 s (36 atoms, 2×2×2 k-mesh) to 63 s (48 atoms, 2×2×2 k-mesh) on 4 vCPUs, summing to 33 min.", "r²SCAN DFPT permittivity and Born charges with their ground state (12 atoms, 75 k-points, further k-points of its own for the field's response): 5 s on 16 vCPUs (AMD EPYC).", "phono3py, harmonic phonons, after a fit of force constants to given forces (12 atoms, 810 q-points): 51 s on 16 vCPUs (AMD EPYC).", "phono3py, phonon Boltzmann transport by relaxation times with three-phonon scattering, after a fit of force constants to given forces (12 atoms, 810 q-points): 1.9 min on 16 vCPUs (AMD EPYC).", "Together these used 5.0 vCPU-hours."]}}